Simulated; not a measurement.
{"material": "ZrO2 with Al on 6.25% of the cation sites, Ga on 6.25% of the cation sites and compensating vacancies on 3.12% of the O sites, stress-free", "series": ["ZrO2 with 2 X on cation sites, 2 Ga on cation sites and 2 anion vacancies, in a cell of 32 formula units, stress-free: the element X changes", "ZrO2 with 2 Al on cation sites, 2 X on cation sites and 2 anion vacancies, in a cell of 32 formula units, stress-free: the element X changes", "Fluorite oxides with 2 Al on cation sites, 2 Ga on cation sites and 2 anion vacancies, in a cell of 32 formula units, stress-free: the host changes", "ZrO2 with n Al on cation sites, n Ga on cation sites and n anion vacancies, in a cell of 32 formula units, stress-free: the number n changes"], "method": "Plane-wave PAW DFT in our DFT code, with static nuclei, in a neutral periodic cell of 32 formula units, Zr28Al2Ga2O62. Structures were searched with the learned potential PET-MAD, which also proposed the steps, and relaxed on r²SCAN+rVV10's forces at the k-point (¼, ¼, ¼). Values in r²SCAN, PBEsol and LDA are each relaxed again in that functional, on its own lattice, and HSE06's are single points on the r²SCAN+rVV10 structures. Energies, gaps and charges are taken on four k-points that include Γ, after a search for lower electronic states, which also tries spin in the main method, and in the others if the gap is narrow. A gap is between the last filled and the first empty level there, a defect's included. The smooth cutoff is centred at 570 eV, or 510 eV in HSE06. The cell's edges are free and its angles held, but for the monoclinic phase's own. The polar phase's long axis is a, its polar and spacer layers alternate along b, and its polar axis is c. Space groups are those of the pure oxides. Each phase was tested for a plateau by relaxing its atoms further, towards 0.001 eV/Å, and then its cell if they moved, and any fall of over 0.5 meV per formula unit was kept. The cations are in one fixed quasi-random arrangement. Coordinations are Hoppe's effective ones, with their weighted bond lengths. PET-MAD tried each compensating vacancy or guest anion on each site in turn, separately in each stress-free phase. With several such vacancies that reaches only a few of their arrangements, so a phase's lowest one may lie several to tens of meV per formula unit under the one that is given. The search for the tetragonal phase leans against forms in which Hf and Zr lose their eighth bond, and of two searches for a sevenfold phase, one that keeps it whole is preferred to one that half collapses. Two cells' levels are lined up by the mean electrostatic potential at their O atoms. There is no vibrational, surface or interface energy.", "known_errors": ["The checks against measurements give mean differences, for r²SCAN+rVV10 unless another method is named. Our marks were set beforehand. A value's is in brackets, and changes between compositions or stresses have to be within 50% of their size, with 80% going the right way.", "The polar phase's lattice constants, against measured ones of HfO2 with Ce, Y or Zr and of ZrO2: 0.6% off on 16 values (mark 1%). This met our marks.", "The HSE06 gap, against a film of Hf0.5Zr0.5O2: 6% too high on 1 value (mark 10%). This met our marks.", "The tetragonal phase's energy over the monoclinic's at 0 K, against the heats of that change in hot HfO2 and ZrO2: 28% too high on 2 values (mark 30%); the change is 98% off. This missed our marks.", "Whether the dopants with which one lab found a high remanent polarisation (Y, La, Sr, Ba, Nd, Sm and Er) favour polar over monoclinic HfO2, at 6.25%, more than those with a low one (Al, Ga, In, Mg, Co and Ni): 42 of 42 pairs go the right way. This met our marks. The order within either group wasn't tested.", "Which way HfO2's phases move with more Y, Sr, Ba, Mg or Ce, against experiment: 5 of 6 go the right way. This met our marks. The wrong one is Mg's.", "Other dopants weren't checked, nor the effects of vacancies or strain.", "VASP's r²SCAN+rVV10 differs by 6% on 23 energies (of 36 meV per formula unit on average).", "In undoped crystals, on 33 energies (of 47 meV per formula unit on average), the differences from the RPA are 6% for r²SCAN+rVV10, 33% for r²SCAN, 13% for PBEsol, 35% for LDA and 50% for HSE06.", "A doped cell's stress-free phases are searched twice, the second time harder. So a lower form may remain.", "Another quasi-random arrangement of the dopants changed 84 energies between phases by 24% on average, and 28 meV per formula unit at most."], "doubts": ["Some of these results are doubtful; see the notes after them."], "energy_over_the_polar_phase_meV_per_formula_unit": {"monoclinic (P2₁/c)": {"r²SCAN+rVV10": -29.7, "r²SCAN": -41.4, "PBEsol": -45.3, "LDA": -34.8, "HSE06": -53.3, "methods_agree_on_the_sign": "yes"}, "antipolar orthorhombic (Pbca)": {"r²SCAN+rVV10": 26.7, "r²SCAN": 34.3, "PBEsol": 23.9, "LDA": 17.9, "HSE06": 38.5, "methods_agree_on_the_sign": "yes"}, "tetragonal (P4₂/nmc)": {"r²SCAN+rVV10": -25.6, "r²SCAN": -20.3, "PBEsol": -23.9, "LDA": -37.3, "HSE06": -18.2, "methods_agree_on_the_sign": "yes"}}, "lowest_of_these": {"r²SCAN+rVV10": "monoclinic", "r²SCAN": "monoclinic", "PBEsol": "monoclinic", "LDA": "tetragonal", "HSE06": "monoclinic"}, "r²SCAN+rVV10_over_the_polar_phase_in_two_other_quasi_random_arrangements_searched_once_meV_per_formula_unit": [{"monoclinic": -31.5, "antipolar": 15.6, "tetragonal": -32.2}, "no polar phase was found"], "changes": {"from": "ZrO2, stress-free", "the monoclinic (P2₁/c) phase's energy over the polar phase's, in meV per formula unit": {"r²SCAN+rVV10": 4.5, "r²SCAN": 9.0, "PBEsol": 7.4, "LDA": 4.7, "HSE06": 9.4, "methods_agree_on_the_sign": "yes"}, "the antipolar orthorhombic (Pbca) phase's energy over the polar phase's, in meV per formula unit": {"r²SCAN+rVV10": 40.5, "r²SCAN": 44.3, "PBEsol": 35.1, "LDA": 31.1, "HSE06": 45.9, "methods_agree_on_the_sign": "yes"}, "the tetragonal (P4₂/nmc) phase's energy over the polar phase's, in meV per formula unit": {"r²SCAN+rVV10": -52.4, "r²SCAN": -50.7, "PBEsol": -49.9, "LDA": -47.4, "HSE06": -49.9, "methods_agree_on_the_sign": "yes"}, "the polar phase's gap, in eV": {"r²SCAN+rVV10": -0.08, "r²SCAN": -0.07, "PBEsol": -0.07, "LDA": -0.1, "HSE06": -0.08, "methods_agree_on_the_sign": "yes"}, "the polar phase's last filled and first empty levels, in eV": {"HSE06": [-0.02, -0.09]}}, "phases": {"polar orthorhombic (Pca2₁)": {"search": "PET-MAD relaxed 387 starts, of which 125 kept this phase, and r²SCAN+rVV10 refined 6.", "r²SCAN+rVV10": {"a_b_c_A": [5.261, 5.035, 5.068], "volume_per_cation_site_A3": 33.56, "by_element": {"Al": {"coordination": 4.9, "bond_A": 1.886, "bader_charge_e": 2.59}, "Zr": {"coordination": 6.3, "bond_A": 2.127, "bader_charge_e": 2.68}, "Ga": {"coordination": 5.3, "bond_A": 1.963, "bader_charge_e": 2.0}, "O": {"coordination": 3.1, "bond_A": 2.096, "bader_charge_e": -1.36}}, "mean_anion_shifts_from_fluorite_A": {"tetragonal_along_a": 0.38, "polar_along_c": 0.173, "antipolar_along_c": 0.212}, "rms_shift_from_the_pure_phase_A": 0.31}, "r²SCAN": {"a_b_c_A": [5.282, 5.045, 5.081]}, "PBEsol": {"a_b_c_A": [5.247, 5.028, 5.059]}, "LDA": {"a_b_c_A": [5.191, 4.993, 5.02]}, "gap_eV": {"r²SCAN+rVV10": 4.32, "r²SCAN": 4.33, "PBEsol": 3.8, "LDA": 3.8, "HSE06": 5.44}, "lowest_sites_found": [{"what": "anion vacancy", "bonded_sites": ["Ga", "Zr", "Zr"], "nearest_dopant_A": 2.1, "nearest_vacancy_A": 2.8}, {"what": "anion vacancy", "bonded_sites": ["Ga", "Zr", "Zr"], "nearest_dopant_A": 2.2, "nearest_vacancy_A": 2.8}]}, "monoclinic (P2₁/c)": {"search": "PET-MAD relaxed 171 starts, of which 166 kept this phase, and r²SCAN+rVV10 refined 7.", "r²SCAN+rVV10": {"a_b_c_A": [5.3, 5.108, 5.158], "angles_deg": [90.0, 90.0, 99.1], "volume_per_cation_site_A3": 34.47, "by_element": {"Al": {"coordination": 5.1, "bond_A": 1.907, "bader_charge_e": 2.59}, "Zr": {"coordination": 6.5, "bond_A": 2.128, "bader_charge_e": 2.67}, "Ga": {"coordination": 4.9, "bond_A": 1.949, "bader_charge_e": 2.0}, "O": {"coordination": 3.2, "bond_A": 2.101, "bader_charge_e": -1.36}}}, "r²SCAN": {"a_b_c_A": [5.317, 5.123, 5.166], "angles_deg": [90.0, 90.0, 99.2]}, "PBEsol": {"a_b_c_A": [5.289, 5.102, 5.154], "angles_deg": [90.0, 90.0, 99.4]}, "LDA": {"a_b_c_A": [5.242, 5.061, 5.118], "angles_deg": [90.0, 90.0, 99.3]}, "gap_eV": {"r²SCAN+rVV10": 4.14, "r²SCAN": 4.16, "PBEsol": 3.61, "LDA": 3.6, "HSE06": 5.24}, "last_filled_and_first_empty_levels'_shifts_from_the_polar_phase_eV": {"HSE06": [0.05, -0.15]}, "lowest_sites_found": [{"what": "anion vacancy", "bonded_sites": ["Al", "Zr", "Zr"], "nearest_dopant_A": 2.1, "nearest_vacancy_A": 5.6}, {"what": "anion vacancy", "bonded_sites": ["Ga", "Zr", "Zr"], "nearest_dopant_A": 2.0, "nearest_vacancy_A": 5.6}]}, "antipolar orthorhombic (Pbca)": {"search": "PET-MAD relaxed 187 starts, of which 173 kept this phase, and r²SCAN+rVV10 refined 18.", "r²SCAN+rVV10": {"a_b_c_A": [5.189, 5.032, 5.06], "volume_per_cation_site_A3": 33.03, "by_element": {"Al": {"coordination": 5.3, "bond_A": 1.931, "bader_charge_e": 2.59}, "Zr": {"coordination": 6.6, "bond_A": 2.14, "bader_charge_e": 2.68}, "Ga": {"coordination": 4.8, "bond_A": 1.952, "bader_charge_e": 1.97}, "O": {"coordination": 3.3, "bond_A": 2.111, "bader_charge_e": -1.36}}}, "r²SCAN": {"a_b_c_A": [5.201, 5.045, 5.073]}, "PBEsol": {"a_b_c_A": [5.18, 5.023, 5.051]}, "LDA": {"a_b_c_A": [5.138, 4.986, 5.011]}, "gap_eV": {"r²SCAN+rVV10": 4.19, "r²SCAN": 4.21, "PBEsol": 3.67, "LDA": 3.67, "HSE06": 5.33}, "last_filled_and_first_empty_levels'_shifts_from_the_polar_phase_eV": {"HSE06": [0.02, -0.1]}, "lowest_sites_found": [{"what": "anion vacancy", "bonded_sites": ["Al", "Zr", "Zr"], "nearest_dopant_A": 2.1, "nearest_vacancy_A": 4.8}, {"what": "anion vacancy", "bonded_sites": ["Al", "Ga", "Zr", "Zr"], "nearest_dopant_A": 2.2, "nearest_vacancy_A": 4.8}]}, "tetragonal (P4₂/nmc)": {"search": "PET-MAD relaxed 171 starts, of which 171 kept this phase, and r²SCAN+rVV10 refined 18.", "r²SCAN+rVV10": {"a_b_c_A": [5.175, 5.051, 5.075], "volume_per_cation_site_A3": 33.16, "by_element": {"Al": {"coordination": 4.8, "bond_A": 1.86, "bader_charge_e": 2.59}, "Zr": {"coordination": 6.6, "bond_A": 2.144, "bader_charge_e": 2.69}, "Ga": {"coordination": 4.5, "bond_A": 1.907, "bader_charge_e": 2.0}, "O": {"coordination": 3.2, "bond_A": 2.103, "bader_charge_e": -1.36}}, "rms_shift_from_the_pure_phase_A": 0.32, "share_of_Hf_and_Zr_with_eight_bonds_of_those_that_vacancies_allow": 0.62}, "r²SCAN": {"a_b_c_A": [5.196, 5.062, 5.085]}, "PBEsol": {"a_b_c_A": [5.16, 5.042, 5.067]}, "LDA": {"a_b_c_A": [5.107, 5.005, 5.029]}, "gap_eV": {"r²SCAN+rVV10": 4.19, "r²SCAN": 4.22, "PBEsol": 3.66, "LDA": 3.66, "HSE06": 5.33}, "last_filled_and_first_empty_levels'_shifts_from_the_polar_phase_eV": {"HSE06": [0.08, -0.04]}, "lowest_sites_found": [{"what": "anion vacancy", "bonded_sites": ["Al", "Ga", "Zr", "Zr"], "nearest_dopant_A": 2.1, "nearest_vacancy_A": 6.3}, {"what": "anion vacancy", "bonded_sites": ["Zr", "Zr", "Zr", "Zr"], "nearest_dopant_A": 4.1, "nearest_vacancy_A": 6.3}]}, "non-polar orthorhombic (Pbcn)": {"search": "PET-MAD relaxed 387 starts, of which 0 kept this phase, and r²SCAN+rVV10 refined 2.", "not_found": "In r²SCAN+rVV10 it relaxed to a structure nearer to the tetragonal phase. It ended 0.34 Å rms from the pure tetragonal phase, with 3 atoms over 0.7 Å from its sites, and 13% of the way to the antipolar phase. That end lies at -19.0 meV per formula unit from the polar phase."}}, "r²SCAN+rVV10_structure_of_the_polar_phase": {"cell_A": [[10.522, 0.0, 0.0], [0.0, 10.069, 0.0], [0.0, 0.0, 10.136]], "fractional_positions": {"Al": "0.9979 0.0006 0.0048; 0.5349 0.4960 0.5152", "Zr": "0.0154 0.0079 0.4947; 0.9876 0.2371 0.2396; 0.9783 0.2330 0.7506; 0.0178 0.5101 0.9972; 0.0053 0.4974 0.5020; 0.9994 0.7558 0.2429; 0.9891 0.7493 0.7443; 0.2430 0.0161 0.2369; 0.2307 0.0260 0.7631; 0.2730 0.2736 0.0274; 0.2615 0.2493 0.5029; 0.2380 0.5114 0.7421; 0.2669 0.7369 0.9946; 0.2543 0.7239 0.4705; 0.5047 0.0214 0.0250; 0.5069 0.0020 0.5010; 0.4942 0.2757 0.2792; 0.4812 0.2444 0.7540; 0.5237 0.5189 0.9880; 0.4912 0.7344 0.2541; 0.7355 0.0031 0.2487; 0.7184 0.9968 0.7581; 0.7609 0.2426 0.9976; 0.7622 0.2320 0.4964; 0.7379 0.5053 0.2488; 0.7441 0.5056 0.7469; 0.7715 0.7467 0.9954; 0.7622 0.7392 0.4980", "Ga": "0.2102 0.5012 0.2579; 0.5023 0.7062 0.7221", "O": "0.1465 0.1495 0.1259; 0.1143 0.1370 0.3723; 0.1272 0.1513 0.6257; 0.0835 0.0932 0.8781; 0.0755 0.4005 0.1667; 0.1753 0.4069 0.4249; 0.0658 0.4073 0.6793; 0.1852 0.4145 0.9197; 0.1489 0.6367 0.1265; 0.0945 0.6307 0.3730; 0.1415 0.6423 0.6196; 0.1145 0.6506 0.8730; 0.0872 0.8992 0.1216; 0.1638 0.8838 0.3744; 0.0925 0.8985 0.6531; 0.2861 0.8580 0.8367; 0.4000 0.1428 0.1464; 0.3611 0.1144 0.3856; 0.3783 0.0972 0.6367; 0.3478 0.1198 0.8988; 0.3272 0.3760 0.1891; 0.4289 0.3640 0.4458; 0.3141 0.3387 0.6823; 0.4339 0.3547 0.9253; 0.4107 0.6448 0.0942; 0.3332 0.6225 0.3276; 0.3964 0.6121 0.5948; 0.3778 0.6170 0.8526; 0.3423 0.8932 0.1069; 0.4104 0.8472 0.4167; 0.6438 0.1372 0.1268; 0.6117 0.1357 0.3792; 0.6290 0.1289 0.6294; 0.5966 0.1419 0.8829; 0.5760 0.4103 0.1617; 0.6664 0.3909 0.4142; 0.5696 0.4020 0.6731; 0.6877 0.4113 0.9191; 0.6507 0.6460 0.1240; 0.5951 0.6223 0.3768; 0.6424 0.6213 0.6131; 0.6206 0.6503 0.8605; 0.5697 0.9067 0.1840; 0.6695 0.8968 0.4225; 0.5437 0.8804 0.6743; 0.6590 0.9038 0.9336; 0.8964 0.1016 0.1083; 0.8635 0.1046 0.3667; 0.8837 0.0987 0.6174; 0.8365 0.1203 0.8590; 0.8230 0.3404 0.1716; 0.9250 0.3377 0.4169; 0.8219 0.3418 0.6629; 0.9351 0.3413 0.9234; 0.8984 0.6133 0.1262; 0.8526 0.6036 0.3796; 0.8909 0.6122 0.6270; 0.8698 0.6120 0.8747; 0.8292 0.8475 0.1696; 0.9247 0.8456 0.4194; 0.8137 0.8411 0.6751; 0.9293 0.8634 0.9131"}}, "notes_on_the_results": {"doubts": ["The cell that is listed as the polar phase is strongly distorted, and lies 32% of the way to the tetragonal phase. The other energies count from it.", "The cell that is listed as tetragonal is so only on average. It has distorted with the cell's own period, and only 62% of the Hf and Zr that could have eight bonds keep them. An undistorted tetragonal phase would lie higher."]}, "run_times": ["one phase's search with PET-MAD, and its r²SCAN+rVV10 relaxations in our DFT code, 20 runs (94 atoms): 678 to 5,952 s each on 8 vCPUs (AMD EPYC, Intel Xeon).", "tighter r²SCAN+rVV10 relaxations of the phases in our DFT code, 11 runs (94 atoms): 62 to 126 s each on 8 vCPUs (AMD EPYC, Intel Xeon).", "r²SCAN+rVV10 single points in our DFT code, with a search for lower electronic states and Bader charges (94 atoms): 1,101 s on 8 vCPUs (AMD EPYC).", "the phases, bands and saddle relaxed again in r²SCAN, in our DFT code, with steps from PET-MAD (94 atoms): 1,478 s on 8 vCPUs (Intel Xeon).", "tighter r²SCAN relaxations of the phases in our DFT code (94 atoms): 227 s on 8 vCPUs (Intel Xeon).", "r²SCAN single points in our DFT code, with a search for lower electronic states (94 atoms): 385 s on 8 vCPUs (AMD EPYC).", "the phases, bands and saddle relaxed again in PBEsol, in our DFT code, with steps from PET-MAD (94 atoms): 501 s on 8 vCPUs (AMD EPYC).", "tighter PBEsol relaxations of the phases in our DFT code (94 atoms): 102 s on 8 vCPUs (AMD EPYC).", "PBEsol single points in our DFT code, with a search for lower electronic states (94 atoms): 144 s on 8 vCPUs (Intel Xeon).", "the phases, bands and saddle relaxed again in LDA, in our DFT code, with steps from PET-MAD (94 atoms): 801 s on 8 vCPUs (AMD EPYC).", "tighter LDA relaxations of the phases in our DFT code (94 atoms): 160 s on 8 vCPUs (AMD EPYC).", "LDA single points in our DFT code, with a search for lower electronic states (94 atoms): 91 s on 8 vCPUs (AMD EPYC).", "HSE06 single points in our DFT code, with a search for lower electronic states (94 atoms): 2,080 s on 16 vCPUs (Intel Xeon).", "r²SCAN+rVV10 single points in our DFT code, with a search for lower electronic states (94 atoms): 179 s on 8 vCPUs (AMD EPYC)."]}